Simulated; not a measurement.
{"formula": "C12H10O2S2", "space_group": "P2_1/c", "property": "spin–orbit splittings at the band edges", "method": {"name": "r²SCAN with spin–orbit coupling", "program": "dft", "known_error": "In our tests on 11 semiconductors with no atom heavier than tellurium, r²SCAN's split-off energies were typically 5% under the measured ones (in Carrier and Wei, arXiv:cond-mat/0403409), while its gaps are usually too narrow, and its spin splittings have had only one test against measurement (Sakano et al., arXiv:1205.3005)."}, "notes": ["The bands, and so the gap, were made self-consistent with spin–orbit coupling, with no atom moved.", "The crystal has an inversion, which with time reversal keeps every level twofold, so no band's spins are split.", "Coordinates of k are in the reciprocal axes of the conventional cell.", "The remaining notes are on the crystal's structure and ground state.", "In a crystal of molecules, the gap in r²SCAN+rVV10 was typically 35 to 45% narrower than by G₀W₀ in our tests."], "values": {"r²SCAN_gap_without_the_coupling_eV": 3.07, "r²SCAN_gap_with_the_coupling_eV": 3.07, "valence_top_at": "zone-boundary point k = (0.5, 0, 0)", "conduction_bottom_at": "near k = (0.5, 0.37, 0)", "valence_spin_splitting_meV": 0, "valence_spin_splitting_coefficient_α_eV_Å": 0, "conduction_spin_splitting_meV": 0, "conduction_spin_splitting_coefficient_α_eV_Å": 0}, "structure": {"cell": {"a": 5.464, "b": 6.115, "c": 16.63, "beta": 106.98}, "sites": [["C", "4e", 0.0087, 0.2197, 0.0838], ["C", "4e", 0.0822, 0.0997, 0.0151], ["C", "4e", 0.16, 0.0881, 0.6187], ["C", "4e", 0.325, 0.7421, 0.2014], ["C", "4e", 0.3576, -0.0094, 0.5957], ["C", "4e", 0.4502, 0.6998, 0.1422], ["H", "4e", 0.0679, 0.2133, 0.963], ["H", "4e", 0.2851, 0.0559, 0.038], ["H", "4e", 0.3575, 0.6249, 0.746], ["H", "4e", 0.3986, 0.1969, 0.8666], ["H", "4e", 0.4339, 0.0587, 0.548], ["O", "4e", 0.1709, 0.6611, 0.3909], ["S", "4e", 0.0943, 0.5537, 0.1997]], "relaxed_in": "r²SCAN+rVV10", "starting_structure": "a measured one from the Crystallography Open Database"}, "ground_state": {"method": "r²SCAN+rVV10", "program": "dft", "energy_above_hull_meV_per_atom": 203, "magnetic_order": "none"}, "notes_on_the_results": {"notes": ["Without the coupling, neither edge is a threefold level that lies clear of the other bands, so no split-off energy is given.", "The remaining notes are on the crystal's structure and ground state.", "Its volume ends 7% smaller than in the measured structure from which it began. The calculation leaves out thermal and zero-point expansion."]}, "run_times": {"this_property": ["r²SCAN single point, 2 runs (52 atoms): 8 s (18 k-points) and 21 s (72 k-points) on 16 vCPUs (Intel Xeon).", "r²SCAN single point with band energies, 4 runs (52 atoms, 18 k-points): from 10 s (bands at 56 k-points) to 25 s (bands at 58 k-points) on 16 vCPUs, summing to 65 s.", "r²SCAN+SOC single point with band energies (52 atoms, 18 k-points, with a search for the band edges over many further k-points): 36 s on 16 vCPUs (Intel Xeon).", "Together these used 35 vCPU-minutes."]}}